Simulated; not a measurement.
{"formula": "SrYAgSe3", "space_group": "Cmcm", "property": "effective masses", "method": {"name": "r²SCAN+rVV10 without spin–orbit coupling or phonons, as the bare bands' conductivity masses, averaged over each edge's carriers at 300 K", "program": "The DFT code and BoltzTraP2 26.3.1", "known_error": "In our tests against HSE06 with spin–orbit coupling, r²SCAN's mean masses were 8% off for the electrons of 12 semiconductors and 13% off for the holes of nine, which were mostly too light."}, "notes": ["A carrier's mass is the harmonic mean over directions.", "The distance to the next band is the least at one k-point, among the states within 0.1 eV of the edge.", "Coordinates of k are in the reciprocal axes of the conventional cell.", "The remaining notes are on the crystal's structure and ground state.", "r²SCAN+rVV10 puts Cu's and Ag's filled d levels too high, so such a compound's gap is typically 0.6 to 1.1 eV too narrow, and can close."], "caution": "The crystal's structure or ground state is in some doubt; see the notes after the results.", "values": {"electron_mass_mₑ": 0.74, "electron_masses_by_direction_mₑ": {"along a": 0.42, "along b": 1.1, "along c": 1.3}, "electron_density_of_states_mass_mₑ": 0.81, "effective_density_of_conduction_states_at_300_K_per_cm3": 1.8e+19, "conduction_bottom_at": "zone-boundary point k = (0, 1, 0)", "distance_to_the_next_conduction_band_eV": 0.17, "hole_mass_mₑ": 0.81, "hole_masses_by_direction_mₑ": {"along a": 0.64, "along c": 0.7, "along b": 1.4}, "hole_density_of_states_mass_mₑ": 1.1, "effective_density_of_valence_states_at_300_K_per_cm3": 3e+19, "valence_top_at": "Γ", "distance_to_the_next_valence_band_eV": 0.0}, "structure": {"cell": {"a": 4.163, "b": 13.716, "c": 10.627}, "sites": [["Ag", "4c", 0, 0.4723, 0.25], ["Sr", "4c", 0, 0.7547, 0.25], ["Y", "4a", 0, 0, 0], ["Se", "4c", 0, 0.0892, 0.25], ["Se", "8f", 0, 0.3584, 0.0548]], "relaxed_in": "r²SCAN+rVV10", "starting_structure": "a calculated one, made by putting other elements into a structure from the Materials Project or the Crystallography Open Database and relaxing it with the learned potential PET-OMat"}, "ground_state": {"method": "r²SCAN+rVV10", "program": "dft", "energy_above_hull_meV_per_atom": 9, "magnetic_order": "none"}, "notes_on_the_results": {"notes": ["The remaining notes are on the crystal's structure and ground state.", "The crystal lies 9 meV per atom above another structure of this formula, one from Alexandria in space group P2_1/m."]}, "run_times": {"this_property": ["r²SCAN+rVV10 single point with band energies, 6 runs (12 atoms, 48 k-points): from 11 s (bands at 42 k-points) to 21 s (bands at 320 k-points) on 16 vCPUs (AMD EPYC), summing to 1.9 min.", "BoltzTraP2, band interpolation and Boltzmann transport (12 atoms, 6 bands, 511 irreducible k-points): 12 s on 4 vCPUs (AMD EPYC).", "Together these used 31 vCPU-minutes."]}}